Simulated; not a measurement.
{"formula": "SrZn2GaAl", "space_group": "I4mm", "property": "Bader charges", "method": {"name": "r²SCAN, with Bader's analysis of the density", "program": "our DFT code", "known_error": "In our tests on over 100 crystals, our DFT code's and VASP's mean charges of an element differed by 0.01 e in the median, and by about 0.3 e at most, in perchlorates, where our DFT code's match a calculation with all the electrons."}, "notes": ["A Bader charge is not an oxidation state: in a salt it's usually smaller, and in an alloy it also counts how the atoms share the space.", "Our own script averages the atoms' charges, and gives any maximum of the density on a bond between two like atoms of a non-metal or metalloid to those atoms.", "Electrons between the atoms, as in an electride, count as an atom's unless the density has a maximum there."], "values": {"mean_charges_e": {"Sr": 1.35, "Zn": -0.51, "Ga": -0.85, "Al": 0.52}, "mean_basin_volumes_Å3": {"Sr": 19.2, "Zn": 20.9, "Ga": 24.6, "Al": 17.1}}, "structure": {"cell": {"a": 4.366, "c": 10.77}, "sites": [["Sr", "2a", 0, 0, 0], ["Zn", "4b", 0, 0.5, 0.2462], ["Ga", "2a", 0, 0, 0.6167], ["Al", "2a", 0, 0, 0.3763]], "relaxed_in": "r²SCAN", "starting_structure": "a calculated one from the Open Quantum Materials Database"}, "ground_state": {"method": "r²SCAN", "program": "our DFT code", "energy_above_hull_meV_per_atom": 42, "magnetic_order": "none"}, "run_times": {"this_property": ["Our DFT code, r²SCAN single point with Bader charges (5 atoms, 864 k-points): 25 s on 4 vCPUs (Intel Xeon)."]}}